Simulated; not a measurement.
{"formula": "Ni3PtO6", "space_group": "R3", "property": "band gap", "method": {"name": "HSE06, without phonons or spin–orbit coupling", "program": "dft", "known_error": "In our tests on 44 magnetic insulators of 3d metals, HSE06 missed the measured gap, mostly an edge of absorption, by 0.7 eV on average, and was usually too wide."}, "notes": ["Those differ slightly, which adds to the error of any difference between the runs, and can by itself fail a check.", "HSE06's band edges were sought on its k-mesh, at points where the ground state's bands lie at or near their edges, and where its own levels pointed to a narrower gap. So a place that symmetry doesn't fix is usually taken from those bands, and is only rough.", "HSE06 with spin–orbit coupling isn't set up here for magnets.", "Spin–orbit coupling, which is left out, may change this gap.", "Coordinates of k are in the reciprocal axes of the conventional cell.", "The remaining notes are on the crystal's structure and ground state.", "r²SCAN+U can choose the wrong magnetic order, or give one to a crystal that really has none."], "caution": "Some of these results are doubtful; see the notes after them.", "values": {"band_gap_eV": 0.27, "gap_type": "direct", "valence_top_at": "near k = (0.36, −0.1, 0.74)", "conduction_bottom_at": "near k = (0.36, −0.1, 0.74)", "least_direct_gap_eV": 0.27, "band_gap_with_spin_orbit_eV": null, "sizes_of_the_largest_moments_within_atomic_spheres_μB": {"Ni": 1.65}}, "structure": {"cell": {"a": 5.025, "c": 13.569}, "sites": [["Ni", "3a", 0, 0, 0], ["Ni", "3a", 0, 0, 0.199], ["Ni", "3a", 0, 0, 0.4926], ["Pt", "3a", 0, 0, 0.6906], ["O", "9b", 0.0106, 0.7014, 0.5961], ["O", "9b", 0.0283, 0.3614, 0.7606]], "relaxed_in": "r²SCAN+U (U = 2.4 eV on Ni)", "starting_structure": "a calculated one from the Alexandria database"}, "ground_state": {"method": "r²SCAN+U", "program": "dft", "energy_above_hull_meV_per_atom": 17, "band_gap_eV": 0.0, "band_gap_with_spin_orbit_eV": 0.0, "magnetic_order": "ferromagnetic"}, "notes_on_the_results": {"notes": ["Both edges belong to the majority spin.", "HSE06 can hold up moments and open a false gap in a compound of a 4d or 5d metal that is really a metal, as many ruthenates and molybdates are.", "The remaining notes are on the crystal's structure and ground state.", "The Ni ions lie on a symmetry axis and, by a rough count from the net moment, may have their d level partly filled, and no run started from a Jahn–Teller distortion that alternates from ion to ion. So r²SCAN+U could have missed a gap that needs such a distortion, or an order of the orbitals or charges.", "The crystal comes out as a metal with its U, which suits insulators: a U favours moments, and an order of charges or orbitals that would open a gap can be missed."]}, "run_times": {"this_property": ["HSE06 single point with band energies, 5 runs (10 atoms, 196 k-points, spin-polarised): from 1.7 min (bands at 14 k-points) to 1.9 min (bands at 15 k-points) on 16 vCPUs (AMD EPYC), summing to 8.8 min.", "PBEsol+U single point, 6 runs (10 atoms, 3×3×3 k-mesh, spin-polarised): 7 to 11 s each on 4 vCPUs (AMD EPYC), summing to 56 s.", "PBEsol+U search for the lowest filling of the orbitals (10 atoms, 3×3×3 k-mesh, spin-polarised, light settings): 11 s on 4 vCPUs (AMD EPYC).", "HSE06 single point with band energies (10 atoms, 196 k-points, bands at 13 k-points, spin-polarised): 7.6 min on 16 vCPUs (AMD EPYC).", "Together these used 4.5 vCPU-hours."]}}